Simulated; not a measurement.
{"series": "On surfaces of Al₂O₃ that end in a halide, a metal atom takes 1 Cl in exchange for the surface's halide", "what_changes": "the face or the site", "about": "These values are gathered from the members' own records, and the series may have further members that aren't given here. A pair of members is compared in the methods that have both. The methods disagree on it if two put it in opposite orders, each by more than any stated margin, and it's otherwise too close to tell if one is within that margin. Signs are counted likewise. A percentage is null where the mean size is within the margin. Agreement between methods doesn't show that they're right.", "quantities": [{"quantity": "the energy to take up the last ligand from its acid, in eV", "methods_and_checks": ["A model of a step in thermal atomic layer etching. Materials and reagents are varied systematically, so this pair needn't be a known or workable etch. Each value is the energy of its equation's right side less the left, so a large positive one is a very unfavourable step. What isn't in square brackets is a gas. Each gas is the one written molecule, though some would condense or form dimers, as those of Al and Ga do strongly. Plane-wave PAW DFT, with no zero-point terms. Learned potentials proposed the structures, r²SCAN+rVV10 converged them, and any other method is a single point on those. RPBE has no dispersion term, so can put a state that dispersion binds, as it does a large adsorbed molecule, far too high. This sort missed our check against the temperatures at which chlorosilanes and TiCl₄ begin to etch fluoride powders, which tests only an order. Over 17 cases, the energy of an atom's whole removal from one flat face in r²SCAN+rVV10 put 28 of 38 like pairs (74%) in the measured order, where the mark was 75% and chance gives 50%. Those cases rest on seven slabs, and no other ligand or sort of surface was tested. With two or more ligands on the atom, one search alone can miss a far lower form. "], "members": [{"member": "amorphous Al₂O₃ with 7.2 F per nm²", "note": "[surface] + HCl → [Al with 1 Cl] + HF. The whole face can rebuild to a lower form. Its own record lists a doubt.", "r²SCAN+rVV10": 0.24, "HSE06-D3(BJ)": 0.12, "rev-vdW-DF2": 0.24, "RPBE": 0.29, "ωB97M-V": 0.21}, {"member": "fluorinated α-Al₂O₃(0001), with 10.2 F per nm²", "note": "[surface] + HCl → [Al with 1 Cl] + HF. It starts from a rebuilt surface, 0.97 eV below the prepared one in r²SCAN+rVV10, in which the Al atom has moved 5.5 Å and has 3 F and 3 O as neighbours. Its own record lists a doubt.", "r²SCAN+rVV10": 0.22, "HSE06-D3(BJ)": 0.06, "rev-vdW-DF2": 0.19, "RPBE": 0.16, "ωB97M-V": 0.22}, {"member": "fluorinated α-Al₂O₃(0001), with 15.3 F per nm²", "note": "[surface] + HCl → [Al with 1 Cl] + HF. Its own record lists a doubt.", "r²SCAN+rVV10": 1.15, "HSE06-D3(BJ)": 0.95, "rev-vdW-DF2": 1.1, "RPBE": 1.3, "ωB97M-V": 1.07}], "agreement": {"margin": 0.03, "all methods but RPBE": {"on_each_member's_sign": {"agree": 3, "disagree": 0}, "on_each_pair's_order": {"agree": 2, "disagree": 0, "too_close_to_tell": 1}}, "all methods": {"on_each_member's_sign": {"agree": 3, "disagree": 0}, "on_each_pair's_order": {"agree": 2, "disagree": 0, "too_close_to_tell": 1}}, "HSE06-D3(BJ) against r²SCAN+rVV10": {"on_each_member's_sign": {"agree": 3, "disagree": 0}, "on_each_pair's_order": {"agree": 2, "disagree": 0, "too_close_to_tell": 1}, "mean_difference": -0.16, "mean_absolute_difference_as_percent_of_the_mean_size": 29.8, "mean_absolute_difference_in_changes_between_members_as_percent_of_their_mean_size": 8.6}, "rev-vdW-DF2 against r²SCAN+rVV10": {"on_each_member's_sign": {"agree": 3, "disagree": 0}, "on_each_pair's_order": {"agree": 2, "disagree": 0, "too_close_to_tell": 1}, "mean_difference": -0.0267, "mean_absolute_difference_as_percent_of_the_mean_size": 5.0, "mean_absolute_difference_in_changes_between_members_as_percent_of_their_mean_size": 5.4}, "ωB97M-V against r²SCAN+rVV10": {"on_each_member's_sign": {"agree": 3, "disagree": 0}, "on_each_pair's_order": {"agree": 2, "disagree": 0, "too_close_to_tell": 1}, "mean_difference": -0.0367, "mean_absolute_difference_as_percent_of_the_mean_size": 6.8, "mean_absolute_difference_in_changes_between_members_as_percent_of_their_mean_size": 8.6}, "RPBE against r²SCAN+rVV10": {"on_each_member's_sign": {"agree": 3, "disagree": 0}, "on_each_pair's_order": {"agree": 2, "disagree": 0, "too_close_to_tell": 1}, "mean_difference": 0.0467, "mean_absolute_difference_as_percent_of_the_mean_size": 16.1, "mean_absolute_difference_in_changes_between_members_as_percent_of_their_mean_size": 22.6}}}, {"quantity": "the energy for the atom to leave with its ligands, in eV", "methods_and_checks": ["A model of a step in thermal atomic layer etching. Materials and reagents are varied systematically, so this pair needn't be a known or workable etch. Each value is the energy of its equation's right side less the left, so a large positive one is a very unfavourable step. What isn't in square brackets is a gas. Each gas is the one written molecule, though some would condense or form dimers, as those of Al and Ga do strongly. Plane-wave PAW DFT, with no zero-point terms. Learned potentials proposed the structures, r²SCAN+rVV10 converged them, and any other method is a single point on those. RPBE has no dispersion term, so can put a state that dispersion binds, as it does a large adsorbed molecule, far too high. This sort missed our check against the temperatures at which chlorosilanes and TiCl₄ begin to etch fluoride powders, which tests only an order. Over 17 cases, the energy of an atom's whole removal from one flat face in r²SCAN+rVV10 put 28 of 38 like pairs (74%) in the measured order, where the mark was 75% and chance gives 50%. Those cases rest on seven slabs, and no other ligand or sort of surface was tested. With two or more ligands on the atom, one search alone can miss a far lower form. "], "members": [{"member": "amorphous Al₂O₃ with 7.2 F per nm²", "note": "[Al with 1 Cl] → [vacancy] + AlF₂Cl. The whole face can rebuild to a lower form. Its own record lists a doubt.", "r²SCAN+rVV10": 3.3, "HSE06-D3(BJ)": 3.24, "rev-vdW-DF2": 2.75, "RPBE": 1.66, "ωB97M-V": 3.16}, {"member": "fluorinated α-Al₂O₃(0001), with 10.2 F per nm²", "note": "[Al with 1 Cl] → [vacancy] + AlF₂Cl. It starts from a rebuilt surface, 0.97 eV below the prepared one in r²SCAN+rVV10, in which the Al atom has moved 5.5 Å and has 3 F and 3 O as neighbours. Its own record lists a doubt.", "r²SCAN+rVV10": 4.44, "HSE06-D3(BJ)": 4.38, "rev-vdW-DF2": 3.93, "RPBE": 2.89, "ωB97M-V": 4.29}, {"member": "fluorinated α-Al₂O₃(0001), with 15.3 F per nm²", "note": "[Al with 1 Cl] → [vacancy] + AlF₂Cl. Its own record lists a doubt.", "r²SCAN+rVV10": 3.92, "HSE06-D3(BJ)": 3.81, "rev-vdW-DF2": 3.14, "RPBE": 1.35, "ωB97M-V": 3.81}], "agreement": {"margin": 0.03, "all methods but RPBE": {"on_each_member's_sign": {"agree": 3, "disagree": 0}, "on_each_pair's_order": {"agree": 3, "disagree": 0}}, "all methods": {"on_each_member's_sign": {"agree": 3, "disagree": 0}, "on_each_pair's_order": {"agree": 2, "disagree": 1}}, "HSE06-D3(BJ) against r²SCAN+rVV10": {"on_each_member's_sign": {"agree": 3, "disagree": 0}, "on_each_pair's_order": {"agree": 3, "disagree": 0}, "mean_difference": -0.0767, "mean_absolute_difference_as_percent_of_the_mean_size": 2.0, "mean_absolute_difference_in_changes_between_members_as_percent_of_their_mean_size": 4.4}, "rev-vdW-DF2 against r²SCAN+rVV10": {"on_each_member's_sign": {"agree": 3, "disagree": 0}, "on_each_pair's_order": {"agree": 3, "disagree": 0}, "mean_difference": -0.613, "mean_absolute_difference_as_percent_of_the_mean_size": 15.8, "mean_absolute_difference_in_changes_between_members_as_percent_of_their_mean_size": 23.7}, "ωB97M-V against r²SCAN+rVV10": {"on_each_member's_sign": {"agree": 3, "disagree": 0}, "on_each_pair's_order": {"agree": 3, "disagree": 0}, "mean_difference": -0.133, "mean_absolute_difference_as_percent_of_the_mean_size": 3.4, "mean_absolute_difference_in_changes_between_members_as_percent_of_their_mean_size": 3.5}, "RPBE against r²SCAN+rVV10": {"on_each_member's_sign": {"agree": 3, "disagree": 0}, "on_each_pair's_order": {"agree": 2, "disagree": 1}, "mean_difference": -1.92, "mean_absolute_difference_as_percent_of_the_mean_size": 49.4, "mean_absolute_difference_in_changes_between_members_as_percent_of_their_mean_size": 89.5}}}, {"quantity": "the energy of the whole removal from this site, in eV", "methods_and_checks": ["A model of a step in thermal atomic layer etching. Materials and reagents are varied systematically, so this pair needn't be a known or workable etch. Each value is the energy of its equation's right side less the left, so a large positive one is a very unfavourable step. What isn't in square brackets is a gas. Each gas is the one written molecule, though some would condense or form dimers, as those of Al and Ga do strongly. Plane-wave PAW DFT, with no zero-point terms. Learned potentials proposed the structures, r²SCAN+rVV10 converged them, and any other method is a single point on those. RPBE has no dispersion term, so can put a state that dispersion binds, as it does a large adsorbed molecule, far too high. This sort missed our check against the temperatures at which chlorosilanes and TiCl₄ begin to etch fluoride powders, which tests only an order. Over 17 cases, the energy of an atom's whole removal from one flat face in r²SCAN+rVV10 put 28 of 38 like pairs (74%) in the measured order, where the mark was 75% and chance gives 50%. Those cases rest on seven slabs, and no other ligand or sort of surface was tested. With two or more ligands on the atom, one search alone can miss a far lower form. "], "members": [{"member": "amorphous Al₂O₃ with 7.2 F per nm²", "note": "[surface] + HCl → [vacancy] + AlF₂Cl + HF. The whole face can rebuild to a lower form. Its own record lists a doubt.", "r²SCAN+rVV10": 3.54, "HSE06-D3(BJ)": 3.37, "rev-vdW-DF2": 3.0, "RPBE": 1.95, "ωB97M-V": 3.37}, {"member": "fluorinated α-Al₂O₃(0001), with 10.2 F per nm²", "note": "[surface] + HCl → [vacancy] + AlF₂Cl + HF. It starts from a rebuilt surface, 0.97 eV below the prepared one in r²SCAN+rVV10, in which the Al atom has moved 5.5 Å and has 3 F and 3 O as neighbours. Its own record lists a doubt.", "r²SCAN+rVV10": 4.67, "HSE06-D3(BJ)": 4.44, "rev-vdW-DF2": 4.12, "RPBE": 3.06, "ωB97M-V": 4.51}, {"member": "fluorinated α-Al₂O₃(0001), with 15.3 F per nm²", "note": "[surface] + HCl → [vacancy] + AlF₂Cl + HF. Its own record lists a doubt.", "r²SCAN+rVV10": 5.07, "HSE06-D3(BJ)": 4.76, "rev-vdW-DF2": 4.24, "RPBE": 2.64, "ωB97M-V": 4.88}], "agreement": {"margin": 0.03, "all methods but RPBE": {"on_each_member's_sign": {"agree": 3, "disagree": 0}, "on_each_pair's_order": {"agree": 3, "disagree": 0}}, "all methods": {"on_each_member's_sign": {"agree": 3, "disagree": 0}, "on_each_pair's_order": {"agree": 2, "disagree": 1}}, "HSE06-D3(BJ) against r²SCAN+rVV10": {"on_each_member's_sign": {"agree": 3, "disagree": 0}, "on_each_pair's_order": {"agree": 3, "disagree": 0}, "mean_difference": -0.237, "mean_absolute_difference_as_percent_of_the_mean_size": 5.3, "mean_absolute_difference_in_changes_between_members_as_percent_of_their_mean_size": 9.2}, "rev-vdW-DF2 against r²SCAN+rVV10": {"on_each_member's_sign": {"agree": 3, "disagree": 0}, "on_each_pair's_order": {"agree": 3, "disagree": 0}, "mean_difference": -0.64, "mean_absolute_difference_as_percent_of_the_mean_size": 14.5, "mean_absolute_difference_in_changes_between_members_as_percent_of_their_mean_size": 19.0}, "ωB97M-V against r²SCAN+rVV10": {"on_each_member's_sign": {"agree": 3, "disagree": 0}, "on_each_pair's_order": {"agree": 3, "disagree": 0}, "mean_difference": -0.173, "mean_absolute_difference_as_percent_of_the_mean_size": 3.9, "mean_absolute_difference_in_changes_between_members_as_percent_of_their_mean_size": 2.0}, "RPBE against r²SCAN+rVV10": {"on_each_member's_sign": {"agree": 3, "disagree": 0}, "on_each_pair's_order": {"agree": 2, "disagree": 1}, "mean_difference": -1.88, "mean_absolute_difference_as_percent_of_the_mean_size": 42.4, "mean_absolute_difference_in_changes_between_members_as_percent_of_their_mean_size": 54.9}}}, {"quantity": "the energy to take up the last ligand from another reagent, in eV", "methods_and_checks": ["A model of a step in thermal atomic layer etching. Materials and reagents are varied systematically, so this pair needn't be a known or workable etch. Each value is the energy of its equation's right side less the left, so a large positive one is a very unfavourable step. What isn't in square brackets is a gas. Each gas is the one written molecule, though some would condense or form dimers, as those of Al and Ga do strongly. Plane-wave PAW DFT, with no zero-point terms. Learned potentials proposed the structures, r²SCAN+rVV10 converged them, and any other method is a single point on those. RPBE has no dispersion term, so can put a state that dispersion binds, as it does a large adsorbed molecule, far too high. This sort missed our check against the temperatures at which chlorosilanes and TiCl₄ begin to etch fluoride powders, which tests only an order. Over 17 cases, the energy of an atom's whole removal from one flat face in r²SCAN+rVV10 put 28 of 38 like pairs (74%) in the measured order, where the mark was 75% and chance gives 50%. Those cases rest on seven slabs, and no other ligand or sort of surface was tested. With two or more ligands on the atom, one search alone can miss a far lower form. "], "members": [{"member": "amorphous Al₂O₃ with 7.2 F per nm²", "note": "[surface] + SiCl₄ → [Al with 1 Cl] + SiFCl₃. The whole face can rebuild to a lower form. Its own record lists a doubt.", "r²SCAN+rVV10": -0.31, "HSE06-D3(BJ)": -0.31, "rev-vdW-DF2": -0.23, "RPBE": -0.17, "ωB97M-V": -0.32}, {"member": "fluorinated α-Al₂O₃(0001), with 10.2 F per nm²", "note": "[surface] + SiCl₄ → [Al with 1 Cl] + SiFCl₃. It starts from a rebuilt surface, 0.97 eV below the prepared one in r²SCAN+rVV10, in which the Al atom has moved 5.5 Å and has 3 F and 3 O as neighbours. Its own record lists a doubt.", "r²SCAN+rVV10": -0.32, "HSE06-D3(BJ)": -0.38, "rev-vdW-DF2": -0.29, "RPBE": -0.3, "ωB97M-V": -0.3}, {"member": "fluorinated α-Al₂O₃(0001), with 15.3 F per nm²", "note": "[surface] + SiCl₄ → [Al with 1 Cl] + SiFCl₃. Its own record lists a doubt.", "r²SCAN+rVV10": 0.61, "HSE06-D3(BJ)": 0.52, "rev-vdW-DF2": 0.62, "RPBE": 0.83, "ωB97M-V": 0.55}], "agreement": {"margin": 0.03, "all methods but RPBE": {"on_each_member's_sign": {"agree": 3, "disagree": 0}, "on_each_pair's_order": {"agree": 2, "disagree": 0, "too_close_to_tell": 1}}, "all methods": {"on_each_member's_sign": {"agree": 3, "disagree": 0}, "on_each_pair's_order": {"agree": 2, "disagree": 0, "too_close_to_tell": 1}}, "HSE06-D3(BJ) against r²SCAN+rVV10": {"on_each_member's_sign": {"agree": 3, "disagree": 0}, "on_each_pair's_order": {"agree": 2, "disagree": 0, "too_close_to_tell": 1}, "mean_difference": -0.05, "mean_absolute_difference_as_percent_of_the_mean_size": 12.1, "mean_absolute_difference_in_changes_between_members_as_percent_of_their_mean_size": 9.7}, "rev-vdW-DF2 against r²SCAN+rVV10": {"on_each_member's_sign": {"agree": 3, "disagree": 0}, "on_each_pair's_order": {"agree": 2, "disagree": 0, "too_close_to_tell": 1}, "mean_difference": 0.04, "mean_absolute_difference_as_percent_of_the_mean_size": 9.7, "mean_absolute_difference_in_changes_between_members_as_percent_of_their_mean_size": 7.5}, "ωB97M-V against r²SCAN+rVV10": {"on_each_member's_sign": {"agree": 3, "disagree": 0}, "on_each_pair's_order": {"agree": 2, "disagree": 0, "too_close_to_tell": 1}, "mean_difference": -0.0167, "mean_absolute_difference_as_percent_of_the_mean_size": 7.3, "mean_absolute_difference_in_changes_between_members_as_percent_of_their_mean_size": 8.6}, "RPBE against r²SCAN+rVV10": {"on_each_member's_sign": {"agree": 3, "disagree": 0}, "on_each_pair's_order": {"agree": 2, "disagree": 0, "too_close_to_tell": 1}, "mean_difference": 0.127, "mean_absolute_difference_as_percent_of_the_mean_size": 30.6, "mean_absolute_difference_in_changes_between_members_as_percent_of_their_mean_size": 21.5}}}, {"quantity": "the energy of the whole removal from this site by that reagent, in eV", "methods_and_checks": ["A model of a step in thermal atomic layer etching. Materials and reagents are varied systematically, so this pair needn't be a known or workable etch. Each value is the energy of its equation's right side less the left, so a large positive one is a very unfavourable step. What isn't in square brackets is a gas. Each gas is the one written molecule, though some would condense or form dimers, as those of Al and Ga do strongly. Plane-wave PAW DFT, with no zero-point terms. Learned potentials proposed the structures, r²SCAN+rVV10 converged them, and any other method is a single point on those. RPBE has no dispersion term, so can put a state that dispersion binds, as it does a large adsorbed molecule, far too high. This sort missed our check against the temperatures at which chlorosilanes and TiCl₄ begin to etch fluoride powders, which tests only an order. Over 17 cases, the energy of an atom's whole removal from one flat face in r²SCAN+rVV10 put 28 of 38 like pairs (74%) in the measured order, where the mark was 75% and chance gives 50%. Those cases rest on seven slabs, and no other ligand or sort of surface was tested. With two or more ligands on the atom, one search alone can miss a far lower form. "], "members": [{"member": "amorphous Al₂O₃ with 7.2 F per nm²", "note": "[surface] + SiCl₄ → [vacancy] + AlF₂Cl + SiFCl₃. The whole face can rebuild to a lower form. Its own record lists a doubt.", "r²SCAN+rVV10": 2.99, "HSE06-D3(BJ)": 2.93, "rev-vdW-DF2": 2.52, "RPBE": 1.49, "ωB97M-V": 2.85}, {"member": "fluorinated α-Al₂O₃(0001), with 10.2 F per nm²", "note": "[surface] + SiCl₄ → [vacancy] + AlF₂Cl + SiFCl₃. It starts from a rebuilt surface, 0.97 eV below the prepared one in r²SCAN+rVV10, in which the Al atom has moved 5.5 Å and has 3 F and 3 O as neighbours. Its own record lists a doubt.", "r²SCAN+rVV10": 4.12, "HSE06-D3(BJ)": 4.01, "rev-vdW-DF2": 3.64, "RPBE": 2.6, "ωB97M-V": 3.99}, {"member": "fluorinated α-Al₂O₃(0001), with 15.3 F per nm²", "note": "[surface] + SiCl₄ → [vacancy] + AlF₂Cl + SiFCl₃. Its own record lists a doubt.", "r²SCAN+rVV10": 4.53, "HSE06-D3(BJ)": 4.32, "rev-vdW-DF2": 3.76, "RPBE": 2.18, "ωB97M-V": 4.36}], "agreement": {"margin": 0.03, "all methods but RPBE": {"on_each_member's_sign": {"agree": 3, "disagree": 0}, "on_each_pair's_order": {"agree": 3, "disagree": 0}}, "all methods": {"on_each_member's_sign": {"agree": 3, "disagree": 0}, "on_each_pair's_order": {"agree": 2, "disagree": 1}}, "HSE06-D3(BJ) against r²SCAN+rVV10": {"on_each_member's_sign": {"agree": 3, "disagree": 0}, "on_each_pair's_order": {"agree": 3, "disagree": 0}, "mean_difference": -0.127, "mean_absolute_difference_as_percent_of_the_mean_size": 3.3, "mean_absolute_difference_in_changes_between_members_as_percent_of_their_mean_size": 9.7}, "rev-vdW-DF2 against r²SCAN+rVV10": {"on_each_member's_sign": {"agree": 3, "disagree": 0}, "on_each_pair's_order": {"agree": 3, "disagree": 0}, "mean_difference": -0.573, "mean_absolute_difference_as_percent_of_the_mean_size": 14.8, "mean_absolute_difference_in_changes_between_members_as_percent_of_their_mean_size": 19.5}, "ωB97M-V against r²SCAN+rVV10": {"on_each_member's_sign": {"agree": 3, "disagree": 0}, "on_each_pair's_order": {"agree": 3, "disagree": 0}, "mean_difference": -0.147, "mean_absolute_difference_as_percent_of_the_mean_size": 3.8, "mean_absolute_difference_in_changes_between_members_as_percent_of_their_mean_size": 2.6}, "RPBE against r²SCAN+rVV10": {"on_each_member's_sign": {"agree": 3, "disagree": 0}, "on_each_pair's_order": {"agree": 2, "disagree": 1}, "mean_difference": -1.79, "mean_absolute_difference_as_percent_of_the_mean_size": 46.1, "mean_absolute_difference_in_changes_between_members_as_percent_of_their_mean_size": 55.2}}}]}